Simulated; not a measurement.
{"formula": "GaNbO4", "space_group": "C2/m", "property": "point defect", "of": {"defect": "interstitial H"}, "method": {"name": "HSE06 supercell at one k-point, with the atoms held where r²SCAN left them after a search in PBEsol, and corrected for its size", "program": "VASP 6.6.1, with our DFT code for the band gap and the permittivities, and pydefect 0.10.1 for the correction", "known_error": "Hydrogen's levels were 0.09 eV from measured ones on average in eight semiconductors, though in wide gaps it came out deep where a shallow state is also seen."}, "notes": ["Charges from +1 to −1 were calculated, in a supercell of 72 atoms whose images lie 9.5 Å apart. There, at one mean-value k-point, away from Γ, VASP relaxed ten defect structures with PBEsol, and then, with r²SCAN, the best at each charge that the defect held. A relaxation stops, often at its first step in the second functional, once it is predicted to gain under 4 meV more in the first or 8 meV in the second, and that gain is counted. One that runs out of steps may have up to 50 meV left. The size correction (after Kumagai and Oba) uses a static permittivity of 11.7 to 18.9 by axis.", "Only its likeliest places were calculated, so a lower one may have been missed. Only the nearest neighbours are listed, so longer bonds may be left out.", "In such a compound of Nb, HSE06's gap may be too wide as well as too narrow, and the levels' depths err with it.", "The remaining notes are on the crystal's structure and ground state.", "In a wide-gap oxide of Ti, V, Nb, Ta, Mo or W, the gap in r²SCAN is typically 0 to 15% below the measured edge of absorption, by our tests."], "structure": {"cell": {"a": 12.491, "b": 3.795, "c": 6.622, "beta": 107.9}, "sites": [["Ga", "4i", 0.1976, 0, 0.316], ["Nb", "4i", 0.1035, 0, 0.7323], ["O", "4i", 0.0543, 0, 0.3649], ["O", "4i", 0.1379, 0, 0.0162], ["O", "4i", 0.259, 0, 0.6454], ["O", "4i", 0.3621, 0, 0.2979]], "relaxed_in": "r²SCAN", "starting_structure": "a measured one from the Crystallography Open Database"}, "values": {"host_band_gap_eV": 5.12, "stable_charges": [1, 0, -1], "transition_levels": [{"charges": "+1/0", "above_valence_band_eV": 4.13, "below_conduction_band_eV": 0.99}, {"charges": "0/-1", "above_valence_band_eV": 4.55, "below_conduction_band_eV": 0.57}]}, "ground_state": {"method": "r²SCAN", "program": "our DFT code", "energy_above_hull_meV_per_atom": 0, "magnetic_order": "none"}, "notes_on_the_results": {"notes": ["VASP then ran HSE06 on three of the defect's structures and on the perfect cell, with the atoms held. Those are the states that were stable in r²SCAN or might become so, and the hybrid hasn't tested any other charge. The valence-band top is the perfect cell's highest level, moved by r²SCAN's step from its k-point to the true top, and the gap of 5.1 eV is HSE06's by our DFT code.", "As the Fermi level rises through the gap, the defect's charge goes from +1 to 0, then −1. (+1/0) lies 4.13 eV above the valence-band top and 0.99 eV below the conduction-band bottom. (0/−1) lies 4.55 eV above the valence-band top and 0.57 eV below the conduction-band bottom.", "Counting from the valence-band top, the study from r²SCAN's energies, in the same gap, has (+1/−1) at 4.22 eV.", "At a charge of +1, it has 1 O at 1.02 Å. At a charge of 0, with one unpaired electron and 85% of the atoms' spin on one Nb, it has 1 O at 1.00 Å. At a charge of −1, it has 1 Nb at 1.80 Å.", "The remaining notes are on the crystal's structure and ground state.", "The crystal's relaxation began in space group C2 with 12 atoms in the primitive cell, and ended within 0.03 Å of the higher symmetry of space group C2/m."]}, "run_times": {"this_property": ["Our DFT code, r²SCAN single point (12 atoms, 72 k-points): 6 s on 4 vCPUs (AMD EPYC).", "Our DFT code, HSE06 single point with band energies (12 atoms, 36 k-points, bands at 6 k-points): 44 s on 16 vCPUs (AMD EPYC).", "Our DFT code, r²SCAN single point with band energies (12 atoms, 135 k-points, bands at 4 k-points): 9 s on 4 vCPUs (AMD EPYC).", "Our DFT code, r²SCAN DFPT Γ-point phonons, permittivity and Born charges with their ground state (12 atoms, 72 k-points, further k-points of its own for the field's response): 23 s on 16 vCPUs (AMD EPYC).", "pydefect, finite-size charge corrections, 12 runs: 2 to 4 s each on 4 vCPUs (AMD EPYC), summing to 33 s.", "Its runs, timed or not, include those on the perfect crystal, and the semilocal search for the defect's structures."]}}